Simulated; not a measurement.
{"formula": "RbAcSe2", "space_group": "R-3m", "property": "band gap", "method": {"name": "HSE06, without phonons or spin–orbit coupling, but for the values that name the coupling", "program": "dft", "known_error": "In our tests on 150 semiconductors to which it gave 1 to 4 eV, HSE06 missed the measured gap by 0.3 eV on average, and was up to about 1 eV too narrow in ionic ones."}, "notes": ["The change that spin–orbit coupling makes to the gap is from HSE06 made self-consistent with it.", "In our tests on 16 gaps under 4 eV, HSE06 with the coupling was 0.2 eV narrower than measured on average, and it can be 1 eV narrower in an ionic crystal.", "Coordinates of k are in the reciprocal axes of the conventional cell."], "structure": {"cell": {"a": 4.579, "c": 23.722}, "sites": [["Rb", "3a", 0, 0, 0], ["Ac", "3b", 0, 0, 0.5], ["Se", "6c", 0, 0, 0.2371]], "relaxed_in": "r²SCAN+rVV10", "starting_structure": "a calculated one from the Alexandria database"}, "values": {"band_gap_eV": 3.29, "gap_type": "indirect", "valence_top_at": "Γ", "conduction_bottom_at": "zone-boundary point k = (0, 0.5, 1)", "least_direct_gap_eV": 3.52, "least_direct_gap_at": "zone-boundary point k = (0, 0.5, 1)", "band_gap_with_spin_orbit_eV": 3.11, "least_direct_gap_with_spin_orbit_eV": 3.31}, "ground_state": {"method": "r²SCAN+rVV10", "program": "dft", "energy_above_hull_meV_per_atom": 0, "band_gap_eV": 2.82, "band_gap_with_spin_orbit_eV": 2.67, "magnetic_order": "none"}, "run_times": {"this_property": ["HSE06 single point with band energies (4 atoms, 64 k-points, bands at 3 k-points): 18 s on 16 vCPUs (AMD EPYC).", "HSE06 single point (4 atoms, 32 k-points): 4 s on 16 vCPUs (AMD EPYC).", "HSE06+SOC single point (4 atoms, 32 k-points): 67 s on 16 vCPUs (Intel Xeon).", "Together these used 24 vCPU-minutes."]}}